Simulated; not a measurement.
{"formula": "SbTeI", "space_group": "C2/m", "property": "relaxed structure and ground state", "method": {"name": "SCAN", "program": "VASP 6.6.1", "in_general": "The crystal is relaxed with density functional theory in VASP, a plane-wave PAW code, using SCAN, a meta-GGA functional, with spin. DFT starts from a learned potential's guess (PET-MAD or PET-OMat) where that lies near the starting structure, and from the starting structure too where the guess goes far. A few collinear magnetic orders are tried wherever a moment survives, and the relaxation keeps the starting symmetry unless such an order lowers it. All this is at 0 K, for perfectly ordered crystals, without zero-point energy, spin–orbit coupling, a Hubbard U or long-range dispersion forces. VASP gives the energies, forces and stresses, and our own optimiser moves the atoms and the cell, with the stress corrected for the finite cutoff.", "caveats": ["Spin–orbit coupling, which is left out, may narrow this gap. In our tests on 207 iodides, pooled over methods from PBE and r²SCAN to hybrids and G₀W₀, it took 0.2 eV off the gap in the median, and up to 0.5.", "It is sometimes given in P-1, a subgroup of this structure's C2/m."]}, "values": {"volume_Å3_per_atom": 36.96, "density_g_per_cm3": 5.63, "formation_energy_eV_per_atom": -0.202, "band_gap_eV": 0.91, "least_direct_gap_eV": 1.17, "magnetic_order": "none"}, "structure": {"cell": {"a": 14.271, "b": 4.265, "c": 9.496, "beta": 129.87}, "sites": [["Sb", "4i", 0.1304, 0, 0.2551], ["Te", "4i", 0.1818, 0, 0.5988], ["I", "4i", 0.4217, 0, 0.1343]], "relaxed_in": "SCAN", "starting_structure": "a measured one from the Crystallography Open Database", "before_relaxation": {"space_group": "C2/m", "cell": {"a": 13.676, "b": 4.228, "c": 9.194, "beta": 128.59}, "sites": [["Sb", "4i", 0.1342, 0, 0.2534], ["Te", "4i", 0.174, 0, 0.5944], ["I", "4i", 0.4184, 0, 0.1365]]}}, "measured": ["Measured at an unlisted temperature: a = 13.676 Å, b = 4.228 Å, c = 9.194 Å and β = 128.59° (Ibanez et al., Journal of Solid State Chemistry, 1983; COD 1008205). The relaxed volume is 6.8% larger. In the measured cell, the relaxed fractional coordinates put every atom within 0.09 Å of its measured place."], "notes_on_the_results": {"notes": ["Relaxed SbTeI: space group C2/m, 6 atoms in the primitive cell, 36.96 Å³ per atom, 5.63 g/cm³", "Neighbours: Sb has 3 Te (1 at 2.85 and 2 at 2.98 Å) and 2 I at 3.22 Å [SbTe₃I₂ square pyramid]. Te has 3 Sb (1 at 2.85 and 2 at 2.98 Å). I has 2 Sb at 3.22 Å (83° apart). The shortest Sb–Sb distance is 3.77 Å.", "The strongest bonds, judged by their lengths, form chains, and the shortest contact between those is Sb–Sb at 3.77 Å.", "Formation energy: −0.202 eV per atom, from rhombohedral Sb (space group R-3m), trigonal Te (space group P3_121) and solid I₂ (space group Cmce).", "Magnetism: no moments survive from a start with parallel spins.", "Band gap (SCAN): 0.91 eV, indirect, from a point near k = (0, 0.15, 0) to a point near k = (0.16, 0, 0.42). The least direct gap is 1.17 eV, at the zone-boundary point k = (1, 0, −0.5). Spin–orbit coupling, which is left out, may narrow this gap. In our tests on 207 iodides, pooled over methods from PBE and r²SCAN to hybrids and G₀W₀, it took 0.2 eV off the gap in the median, and up to 0.5. Here k is in the reciprocal axes of the conventional cell."]}, "run_times": {"this_calculation": ["VASP, SCAN single point (6 atoms, 24 k-points, spin-polarised, light settings): 2.6 min on 4 vCPUs (Intel Xeon).", "The learned potential PET-OMat, finite-difference Hessian to precondition DFT's relaxation, 2 runs (6 atoms): 8 to 12 s each on 4 vCPUs (AMD EPYC).", "VASP, SCAN relaxation, 2 runs (6 atoms): 4.5 min (48 k-points, 4 steps) and 5.0 min (108 k-points, 3 steps) on 16 vCPUs (AMD EPYC).", "VASP, SCAN single point with band energies (6 atoms, 48 k-points, bands at 114 k-points): 11 min on 4 vCPUs (AMD EPYC).", "Together these used 3.4 vCPU-hours."]}}